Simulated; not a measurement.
{"formula": "KBeP", "space_group": "Pnma", "property": "refractive index and optical absorption", "method": {"name": "r²SCAN by independent particles, moved to HSE06's gap, without excitons, local fields, phonons or spin–orbit coupling", "program": "dft", "known_error": "In our tests on 54 crystals with direct gaps over 1.2 eV, it missed the refractive index measured below the gap by 3% on average, while Abbe numbers were about a quarter too high, and absorption near the edge was often only half the measured."}, "notes": ["The onsets share the error of HSE06's gap. In our tests on 150 semiconductors to which it gave 1 to 4 eV, HSE06 missed the measured gap by 0.3 eV on average, and was up to about 1 eV too narrow in ionic ones.", "The remaining notes are on the crystal's structure and ground state.", "The gap in r²SCAN is typically 20 to 30% too narrow, by our tests."], "structure": {"cell": {"a": 6.022, "b": 3.714, "c": 12.156}, "sites": [["K", "4c", 0.0941, 0.25, 0.161], ["Be", "4c", 0.066, 0.25, 0.4651], ["P", "4c", 0.3557, 0.25, 0.892]], "relaxed_in": "r²SCAN", "starting_structure": "a calculated one from the Open Quantum Materials Database"}, "values": {"refractive_index_at_long_wavelengths": 2.33, "electronic_permittivity": 5.45, "refractive_index_at_589_nm": 2.55, "refractive_index_at_589_nm_by_polarisation": {"along a": 2.32, "along b": 2.84, "along c": 2.47}, "birefringence_at_long_wavelengths": 0.352, "birefringence_at_589_nm": 0.516, "abbe_number": 6.9, "onset_of_direct_absorption_at_1_per_μm_eV": 3.16, "onset_above_band_gap_eV": 0.37, "onset_of_direct_absorption_at_10_per_μm_eV": 3.2, "direct_absorption_at_589_nm_per_μm": 0, "efficiency_of_an_ideal_solar_cell_0.5_μm_thick_by_direct_absorption_percent": 3.4}, "ground_state": {"method": "r²SCAN", "program": "dft", "energy_above_hull_meV_per_atom": 0, "magnetic_order": "none"}, "notes_on_the_results": {"notes": ["Every transition is moved up by 0.30 eV, which makes the least direct gap 2.88 eV, as in HSE06. The band gap in HSE06 is 2.79 eV, and without phonons nothing is absorbed between the two.", "The transition across r²SCAN's least direct gap, at Γ, is weak: its Kane energy 2|p|²/m is 0.08 eV, as a mean over polarisations (0.00 along a, 0.25 along b and 0.00 along c). That is summed over the 2 transitions within about 0.03 eV of the lowest. The first transition at that point whose mean Kane energy is 1 eV or more lies 0.48 eV higher.", "Some polarisation reaches 1 per μm at 3.02 eV, and at 3.22 eV all of them do, a spread of 0.20 eV. By axis, it is first reached at 3.18 eV along a, 3.02 eV along b and 3.22 eV along c.", "Up to 10 eV, the mean ε₂, smoothed by 0.1 eV, has peaks of 7.9 at 3.4 eV, 8.3 at 5.5 eV and 7.6 at 6.9 eV.", "Sunlight (AM1.5G) offers 3.2 mA/cm² above the band gap of 2.79 eV, of which a film 500 nm thick on a mirror, with no reflection at its front, absorbs 1.5 by direct transitions. With only the radiative loss of a perfect absorber with that gap, a film's efficiency would be 3.4%."]}, "run_times": {"this_property": ["HSE06 single point with band energies (12 atoms, 32 k-points, bands at 11 k-points): 13 s on 16 vCPUs (AMD EPYC).", "r²SCAN single point with independent-particle optics (12 atoms, 64 k-points, 83 bands, k·p interpolation between the k-points): 38 s on 4 vCPUs (AMD EPYC).", "r²SCAN single point with independent-particle optics (12 atoms, 64 k-points, 1 k-point for the optics, 24 empty bands): 11 s on 4 vCPUs (AMD EPYC).", "Together these used 6.7 vCPU-minutes."]}}